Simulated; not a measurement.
{"formula": "Ba2Cu3ZnF14", "space_group": "C2/c", "property": "band gap and magnetic moments under pressure", "method": {"name": "r²SCAN, from cells of slightly less and more volume with the shape and atoms relaxed, at 0 K", "program": "dft", "known_error": "In our tests of r²SCAN on nine mostly stiff crystals without moments, the gap's dE/d ln V was on average 1.0 eV from the measured one and its dE/dP 7 meV per GPa, though a soft crystal's error per GPa can be many times that, and those tests say nothing of a magnet's slopes."}, "notes": ["The remaining notes are on the crystal's structure and ground state.", "r²SCAN can choose the wrong magnetic order, or give one to a crystal that really has none."], "caution": "The crystal's structure or ground state is in some doubt; see the notes after the results.", "values": {"gap_slope_with_pressure_meV_per_GPa": -16.4, "gap_slope_with_log_volume_eV": 1.17, "least_direct_gap_slope_with_log_volume_eV": 1.22, "log_moment_slope_with_log_volume": 0.03, "hydrostatic_bulk_modulus_GPa": 71.6}, "structure": {"cell": {"a": 13.663, "b": 5.187, "c": 14.285, "beta": 91.36}, "sites": [["Ba", "8f", 0.1904, 0.4431, 0.1195], ["Cu", "4a", 0, 0, 0], ["Cu", "8f", 0.1166, 0.491, 0.3734], ["Zn", "4e", 0, 0.9407, 0.25], ["F", "8f", 0.0085, 0.3989, 0.6631], ["F", "8f", 0.0538, 0.0564, 0.1225], ["F", "8f", 0.0755, 0.305, 0.4815], ["F", "8f", 0.1142, 0.1956, 0.292], ["F", "8f", 0.1236, 0.2113, 0.954], ["F", "8f", 0.1664, 0.2998, 0.7768], ["F", "8f", 0.2455, 0.4261, 0.4151]], "relaxed_in": "r²SCAN", "starting_structure": "a calculated one from the Materials Project"}, "ground_state": {"method": "r²SCAN", "program": "dft", "energy_above_hull_meV_per_atom": 19, "band_gap_eV": 0.43, "magnetic_order": "antiferromagnetic"}, "notes_on_the_results": {"notes": ["With 2% less and more volume (steps of 0.02 in ln V), and the shape and atoms relaxed, in the same magnetic order, the pressure changes by +1.54 and −1.33 GPa, which is a bulk modulus of 71.6 GPa. Each 1% of volume changes a by 0.51%, b by 0.18% and c by 0.31%, and the angles too.", "The r²SCAN gap changes by −21 meV when squeezed and by +26 meV when stretched, so dE/d ln V is 1.17 eV and dE/dP is −16.4 meV per GPa.", "The least direct gap changes by −22 meV when squeezed and by +27 meV when stretched, so its dE/d ln V is 1.22 eV and its dE/dP is −17.0 meV per GPa.", "The integral of the spin density's size, which is 0.25 μB per atom, changes by −0.06% when squeezed and by +0.04% when stretched, so d ln m/d ln V is 0.03.", "The remaining notes are on the crystal's structure and ground state.", "Started from a learned potential's guess instead, DFT relaxes the crystal into another form, with space group C2/c and 12.95 Å³ per atom, which is 4 meV per atom lower.", "Without a U, the gap in r²SCAN of a compound with moments on an open d shell can be several times too narrow."]}, "run_times": {"this_property": ["r²SCAN relaxation in a fixed cell, 11 runs (80 atoms, 48 k-points, spin-polarised): from 2.8 min (4 steps) to 4.7 min (6 steps) on 16 vCPUs (AMD EPYC), summing to 42 min.", "r²SCAN single point with band energies, 3 runs (80 atoms, 48 k-points, bands at 46 k-points, spin-polarised): 2.9 to 4.5 min each on 16 vCPUs (AMD EPYC), summing to 11 min.", "Together these used 14 vCPU-hours."]}}